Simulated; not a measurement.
{"formula": "CdInSbTe", "space_group": "R3m", "property": "point defect", "of": {"defect": "Cd on In's site"}, "method": {"name": "HSE06 supercell at one k-point, with the atoms held where r²SCAN+rVV10 left them after a search in PBEsol, and corrected for its size", "program": "VASP 6.6.1, with our DFT code for the band gap and the permittivities, and pydefect 0.10.1 for the correction", "known_error": "This sort of defect wasn't checked systematically, but donors' levels deeper than 0.1 eV were 0.3 eV from measured ones on average, and anion vacancies' 0.5 eV."}, "notes": ["Only the nearest neighbours are listed, so longer bonds may be left out.", "A shallow level's depth isn't the hybrid's own, since the model takes its mass and permittivity from the study in r²SCAN.", "The remaining notes are on the crystal's structure and ground state.", "The ground state's two gaps alone don't show whether spin–orbit coupling has inverted the bands.", "Without spin–orbit coupling, a narrow gap in r²SCAN+rVV10 of a compound of Sb, Te, Hg or Tl can be too wide as well as too narrow.", "With spin–orbit coupling a gap in r²SCAN+rVV10 is usually too narrow, unless the bands are inverted, so it needn't be nearer the real one than the gap without."], "caution": "Some of these results are doubtful; see the notes after them.", "structure": {"cell": {"a": 4.605, "c": 22.666}, "sites": [["Cd", "3a", 0, 0, 0], ["In", "3a", 0, 0, 0.4961], ["Sb", "3a", 0, 0, 0.123], ["Te", "3a", 0, 0, 0.6217]], "relaxed_in": "r²SCAN+rVV10", "starting_structure": "a calculated one, made by putting other elements into a structure from the Materials Project or the Crystallography Open Database and relaxing it with the learned potential PET-OMat"}, "values": {"host_band_gap_eV": 0.81, "stable_charges": [0, -1], "transition_levels": [{"charges": "0/-1", "above_valence_band_eV": 0.03, "below_conduction_band_eV": 0.78, "kind": "shallow acceptor"}]}, "ground_state": {"method": "r²SCAN+rVV10", "program": "our DFT code", "energy_above_hull_meV_per_atom": 17, "magnetic_order": "none"}, "notes_on_the_results": {"notes": ["Charges from +1 to −1 were calculated, in a supercell of 48 atoms whose images lie 12.2 Å apart. There, at one mean-value k-point, away from Γ, VASP relaxed eight defect structures with PBEsol, and then, with r²SCAN+rVV10, the best at each charge that the defect held. A relaxation stops, often at its first step in the second functional, once it is predicted to gain under 4 meV more in the first or 8 meV in the second, and that gain is counted. One that runs out of steps may have up to 50 meV left. The size correction (after Kumagai and Oba) uses a static permittivity of 13.3 to 13.8 by axis. Across a direct gap of only 0.54 eV that permittivity may be too large, and so the correction too small.", "VASP then ran HSE06 on two of the defect's structures and on the perfect cell, with the atoms held. Those are the states that were stable in r²SCAN or might become so, and the hybrid hasn't tested any other charge. The valence-band top is the perfect cell's highest level, moved by r²SCAN's step from its k-point to the true top, and the gap of 0.8 eV is HSE06's by our DFT code. These values leave out spin–orbit coupling, which narrows the ground state's gap by 0.23 eV.", "As the Fermi level rises through the gap, the defect's charge goes from 0 to −1. (0/−1) is shallow: no deeper state of its hole was found, and a hydrogen-like model with a calculated band mass of 0.44 free-electron masses binds it by roughly 0.032 eV. No positive state was found to be stable in the gap.", "Counting from the valence-band top, the study from r²SCAN+rVV10's energies, in the same gap, has (0/−1) shallow, about 0.032 eV from the valence-band top by a hydrogen-like model.", "At a charge of −1, it has 3 Sb at 2.76 Å and 1 Te at 2.81 Å, where In had 3 Sb at 2.81 Å and 1 Te at 2.85 Å.", "In HSE06 some of the charge is in a band at a charge of 0, so that state is left out.", "These further numbers aren't settled. A state at a charge of 0 isn't counted, since some of the charge is in a band. If it is counted, then by HSE06's own states, at 0 and −1, (0/−1) lies 0.11 eV above the valence-band top. The energy of so spread a hole depends on the cell. At its one k-point, the perfect crystal's highest filled level lies 0.18 eV below the valence-band top, and the hole gains up to 0.08 eV by exchange with itself."]}, "run_times": {"this_property": ["Our DFT code, r²SCAN single point, 2 runs (4 atoms): 4 s (64 k-points) and 8 s (256 k-points) on 4 vCPUs (Intel Xeon 6975P-C).", "Our DFT code, r²SCAN single point with band energies, 3 runs (4 atoms, 196 k-points): from 5 s (bands at 3 k-points) to 24 s (bands at 98 k-points) on 4 vCPUs, summing to 34 s.", "Our DFT code, HSE06 single point (4 atoms, 108 k-points): 27 s on 16 vCPUs (AMD EPYC).", "Our DFT code, r²SCAN DFPT Γ-point phonons, permittivity and Born charges with their ground state (4 atoms, 256 k-points, further k-points of its own for the field's response): 2.1 min on 4 vCPUs (Intel Xeon 6975P-C).", "pydefect, finite-size charge corrections, 8 runs: 2 s each on 4 vCPUs (AMD EPYC), summing to 16 s.", "Its runs, timed or not, include those on the perfect crystal, and the semilocal search for the defect's structures."]}}